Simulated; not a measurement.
{"material": "amorphous Zr₀.₇Lu₀.₃O₁.₈₅ on GaN", "family": "amorphous insulators on GaN and silicon carbide", "design": {"channel": "GaN", "host": "Zr", "guest": "Lu", "share": 0.3, "nitrogen": 0}, "what": "one periodic stack of amorphous Zr₀.₇Lu₀.₃O₁.₈₅ and GaN(0001), with two interfaces", "formula": "Ga120Lu12Zr28H18N120O83", "method": "Quenched from the melt with the learned potential PET-MAD, and partly relaxed in r²SCAN with the channel's inner planes held. The barriers use this stack's line-up, HSE06 edges for the channel, and dielectric-dependent PBE0 edges for the vibrating glass. The channel is two mirrored halves, whose backs are capped with hydrogen and face each other across a gap.", "check_against_measurements": {"summary": "Barriers for holes were compared with 18 photoemission values from three groups, mostly of simple oxides on GaN. A change of insulator within one group's values was 0.63 eV off, against 1.03 eV for predicting no change, but among the metal oxides alone it was hardly better than predicting no change. Barriers for electrons failed the same check (1.6 eV off, no better than no change), and oxynitrides, the interface's own dipole and the other properties are unchecked.", "properties": {"barrier for holes": {"bar": "missed, with an error in a change of 0.63 eV, where 0.5 was allowed and predicting no change gives 1.03", "least_change_taken_as_resolved": "0.65 eV"}}, "failed": {"barrier for electrons": "an error in a change of 1.63 eV, against a bar of 0.50 and 1.60 for predicting no change"}}, "known_limit": "Against 12 measured cases on GaN and SiC, ten of this method's conduction edges were within about 0.8 eV, as often high as low. MgO's was about 3 eV too low, and that of an oxide of Al and Ti 1.5 eV too high. So a change in the barrier for electrons between insulators was no better than predicting none.", "caveats": ["By our own rule, a cell is partly crystallised if its cations' strongest Bragg peak is over half a perfect crystal's. Glassy ones have 0.15 to 0.4 of it, and some lie between.", "The hybrid's gaps of these glasses can miss those of real films by about 2 eV either way. Silica's is 9.9 eV against a measured 8.9 (Afanas'ev and Stesmans, 2000), and MgO's barriers on GaN are 2.3 eV for holes and 0.1 for electrons, against a measured 1.2 and 2.8 (Supardan and colleagues, 2019)."], "against_photoemission": "This very pair wasn't compared. In the check's ZrO₂ on GaN, the insulator's conduction edge over the channel's valence edge is 0.32 eV below one group's measured value, and the barrier for holes is 0.75 eV above one group's measured value. This design may miss by another amount.", "quench_ps": 13.8, "partly_crystallised": false, "strongest_bragg_peak_of_the_cations": 0.3, "barriers_ev": {"electrons": 1.729, "holes": 0.764}, "r2scan_gap_at_one_k_point_ev": 2.32, "largest_force_left_ev_angstrom": 0.022, "structure_from_learned_potential": {"lattice_angstrom": [[9.567, 5.524, 0.0], [-9.567, 5.524, 0.0], [0.0, 0.0, 47.183]], "sites_fractional": [["Ga", 0.0002, 0.4948, 0.5961], ["Ga", 0.1692, 0.8376, 0.5936], ["Ga", 0.9942, 0.9952, 0.5935], ["Ga", 0.1679, 0.3315, 0.5924], ["Ga", 0.3328, 0.6684, 0.5941], ["Ga", 0.3325, 0.1668, 0.5943], ["Ga", 0.5014, 0.4996, 0.5914], ["Ga", 0.6654, 0.8303, 0.5951], ["Ga", 0.5015, 0.9999, 0.5968], ["Ga", 0.6677, 0.3308, 0.5942], ["Ga", 0.8325, 0.6627, 0.5952], ["Ga", 0.8301, 0.1647, 0.5945], ["N", 0.1641, 0.6647, 0.5816], ["N", 0.3383, 0.0024, 0.5813], ["N", 0.1629, 0.1625, 0.5803], ["N", 0.3338, 0.5013, 0.5803], ["N", 0.5004, 0.8343, 0.5816], ["N", 0.501, 0.3314, 0.5806], ["N", 0.6694, 0.666, 0.5804], ["N", 0.8297, 0.999, 0.581], ["N", 0.6644, 0.164, 0.5811], ["N", 0.8353, 0.4975, 0.5817], ["N", 0.9973, 0.8298, 0.5807], ["N", 0.9989, 0.3308, 0.581], ["Ga", 0.1659, 0.6659, 0.54], ["Ga", 0.3348, 0.0005, 0.5399], ["Ga", 0.1661, 0.1658, 0.5392], ["Ga", 0.3333, 0.5006, 0.539], ["Ga", 0.5004, 0.8341, 0.5401], ["Ga", 0.5002, 0.3324, 0.5393], ["Ga", 0.668, 0.6674, 0.5393], ["Ga", 0.8328, 0.0, 0.5396], ["Ga", 0.6659, 0.1658, 0.5398], ["Ga", 0.834, 0.5, 0.54], ["Ga", 0.9994, 0.8325, 0.5395], ["Ga", 0.9993, 0.3333, 0.5396], ["N", 0.0, 0.5, 0.526], ["N", 0.1667, 0.8333, 0.526], ["N", 0.0, 0.0, 0.526], ["N", 0.1667, 0.3333, 0.526], ["N", 0.3333, 0.6667, 0.526], ["N", 0.3333, 0.1667, 0.526], ["N", 0.5, 0.5, 0.526], ["N", 0.6667, 0.8333, 0.526], ["N", 0.5, 0.0, 0.526], ["N", 0.6667, 0.3333, 0.526], ["N", 0.8333, 0.6667, 0.526], ["N", 0.8333, 0.1667, 0.526], ["Ga", 0.0, 0.5, 0.4846], ["Ga", 0.1667, 0.8333, 0.4846], ["Ga", 0.0, 0.0, 0.4846], ["Ga", 0.1667, 0.3333, 0.4846], ["Ga", 0.3333, 0.6667, 0.4846], ["Ga", 0.3333, 0.1667, 0.4846], ["Ga", 0.5, 0.5, 0.4846], ["Ga", 0.6667, 0.8333, 0.4846], ["Ga", 0.5, 0.0, 0.4846], ["Ga", 0.6667, 0.3333, 0.4846], ["Ga", 0.8333, 0.6667, 0.4846], ["Ga", 0.8333, 0.1667, 0.4846], ["N", 0.1667, 0.6667, 0.471], ["N", 0.3333, 1.0, 0.471], ["N", 0.1667, 0.1667, 0.471], ["N", 0.3333, 0.5, 0.471], ["N", 0.5, 0.8333, 0.471], ["N", 0.5, 0.3333, 0.471], ["N", 0.6667, 0.6667, 0.471], ["N", 0.8333, 1.0, 0.471], ["N", 0.6667, 0.1667, 0.471], ["N", 0.8333, 0.5, 0.471], ["N", 0.0, 0.8333, 0.471], ["N", 1.0, 0.3333, 0.471], ["Ga", 0.1667, 0.6667, 0.4295], ["Ga", 0.3333, 1.0, 0.4295], ["Ga", 0.1667, 0.1667, 0.4295], ["Ga", 0.3333, 0.5, 0.4295], ["Ga", 0.5, 0.8333, 0.4295], ["Ga", 0.5, 0.3333, 0.4295], ["Ga", 0.6667, 0.6667, 0.4295], ["Ga", 0.8333, 1.0, 0.4295], ["Ga", 0.6667, 0.1667, 0.4295], ["Ga", 0.8333, 0.5, 0.4295], ["Ga", 0.0, 0.8333, 0.4295], ["Ga", 1.0, 0.3333, 0.4295], ["N", 0.0, 0.5, 0.416], ["N", 0.1667, 0.8333, 0.416], ["N", 0.0, 0.0, 0.416], ["N", 0.1667, 0.3333, 0.416], ["N", 0.3333, 0.6667, 0.416], ["N", 0.3333, 0.1667, 0.416], ["N", 0.5, 0.5, 0.416], ["N", 0.6667, 0.8333, 0.416], ["N", 0.5, 0.0, 0.416], ["N", 0.6667, 0.3333, 0.416], ["N", 0.8333, 0.6667, 0.416], ["N", 0.8333, 0.1667, 0.416], ["Ga", 0.0, 0.5, 0.3745], ["Ga", 0.1667, 0.8333, 0.3745], ["Ga", 0.0, 0.0, 0.3745], ["Ga", 0.1667, 0.3333, 0.3745], ["Ga", 0.3333, 0.6667, 0.3745], ["Ga", 0.3333, 0.1667, 0.3745], ["Ga", 0.5, 0.5, 0.3745], ["Ga", 0.6667, 0.8333, 0.3745], ["Ga", 0.5, 0.0, 0.3745], ["Ga", 0.6667, 0.3333, 0.3745], ["Ga", 0.8333, 0.6667, 0.3745], ["Ga", 0.8333, 0.1667, 0.3745], ["N", 0.1667, 0.6667, 0.3609], ["N", 0.3333, 1.0, 0.3609], ["N", 0.1667, 0.1667, 0.3609], ["N", 0.3333, 0.5, 0.3609], ["N", 0.5, 0.8333, 0.3609], ["N", 0.5, 0.3333, 0.3609], ["N", 0.6667, 0.6667, 0.3609], ["N", 0.8333, 1.0, 0.3609], ["N", 0.6667, 0.1667, 0.3609], ["N", 0.8333, 0.5, 0.3609], ["N", 0.0, 0.8333, 0.3609], ["N", 1.0, 0.3333, 0.3609], ["H", 0.3333, 1.0, 0.3393], ["H", 0.1667, 0.1667, 0.3393], ["H", 0.3333, 0.5, 0.3393], ["H", 0.5, 0.8333, 0.3393], ["H", 0.6667, 0.6667, 0.3393], ["H", 0.6667, 0.1667, 0.3393], ["H", 0.8333, 0.5, 0.3393], ["H", 0.0, 0.8333, 0.3393], ["H", 1.0, 0.3333, 0.3393], ["Ga", 0.9983, 0.5016, 0.0025], ["Ga", 0.1665, 0.8338, 0.9994], ["Ga", 0.0021, 0.0006, 0.9987], ["Ga", 0.1689, 0.3352, 0.0001], ["Ga", 0.3227, 0.6599, 0.0007], ["Ga", 0.3341, 0.1687, 0.999], ["Ga", 0.5014, 0.5029, 0.0017], ["Ga", 0.665, 0.8313, 0.9967], ["Ga", 0.4968, 0.9946, 0.9983], ["Ga", 0.6664, 0.3338, 0.0075], ["Ga", 0.8337, 0.6703, 0.0001], ["Ga", 0.8377, 0.1683, 0.0], ["N", 0.1638, 0.6695, 0.015], ["N", 0.3363, 0.0026, 0.0126], ["N", 0.1669, 0.1667, 0.0132], ["N", 0.3323, 0.4991, 0.0144], ["N", 0.4975, 0.8288, 0.0121], ["N", 0.4987, 0.3323, 0.0143], ["N", 0.6669, 0.6701, 0.0137], ["N", 0.8322, 0.9976, 0.0122], ["N", 0.6664, 0.1645, 0.0125], ["N", 0.8298, 0.5025, 0.0148], ["N", 0.002, 0.836, 0.0136], ["N", 0.0012, 0.334, 0.0139], ["Ga", 0.1672, 0.6682, 0.0556], ["Ga", 0.3338, 0.0002, 0.0543], ["Ga", 0.1663, 0.1663, 0.0547], ["Ga", 0.3327, 0.4999, 0.0554], ["Ga", 0.5002, 0.8323, 0.0541], ["Ga", 0.4978, 0.3328, 0.056], ["Ga", 0.6671, 0.6682, 0.0548], ["Ga", 0.8331, 0.9984, 0.0542], ["Ga", 0.6664, 0.1641, 0.0554], ["Ga", 0.8344, 0.5024, 0.0563], ["Ga", 0.001, 0.8343, 0.0548], ["Ga", 0.0006, 0.3331, 0.0552], ["N", 0.0, 0.5, 0.0686], ["N", 0.1667, 0.8333, 0.0686], ["N", 0.0, 0.0, 0.0686], ["N", 0.1667, 0.3333, 0.0686], ["N", 0.3333, 0.6667, 0.0686], ["N", 0.3333, 0.1667, 0.0686], ["N", 0.5, 0.5, 0.0686], ["N", 0.6667, 0.8333, 0.0686], ["N", 0.5, 0.0, 0.0686], ["N", 0.6667, 0.3333, 0.0686], ["N", 0.8333, 0.6667, 0.0686], ["N", 0.8333, 0.1667, 0.0686], ["Ga", 0.0, 0.5, 0.1101], ["Ga", 0.1667, 0.8333, 0.1101], ["Ga", 0.0, 0.0, 0.1101], ["Ga", 0.1667, 0.3333, 0.1101], ["Ga", 0.3333, 0.6667, 0.1101], ["Ga", 0.3333, 0.1667, 0.1101], ["Ga", 0.5, 0.5, 0.1101], ["Ga", 0.6667, 0.8333, 0.1101], ["Ga", 0.5, 0.0, 0.1101], ["Ga", 0.6667, 0.3333, 0.1101], ["Ga", 0.8333, 0.6667, 0.1101], ["Ga", 0.8333, 0.1667, 0.1101], ["N", 0.1667, 0.6667, 0.1237], ["N", 0.3333, 1.0, 0.1237], ["N", 0.1667, 0.1667, 0.1237], ["N", 0.3333, 0.5, 0.1237], ["N", 0.5, 0.8333, 0.1237], ["N", 0.5, 0.3333, 0.1237], ["N", 0.6667, 0.6667, 0.1237], ["N", 0.8333, 1.0, 0.1237], ["N", 0.6667, 0.1667, 0.1237], ["N", 0.8333, 0.5, 0.1237], ["N", 0.0, 0.8333, 0.1237], ["N", 1.0, 0.3333, 0.1237], ["Ga", 0.1667, 0.6667, 0.1651], ["Ga", 0.3333, 1.0, 0.1651], ["Ga", 0.1667, 0.1667, 0.1651], ["Ga", 0.3333, 0.5, 0.1651], ["Ga", 0.5, 0.8333, 0.1651], ["Ga", 0.5, 0.3333, 0.1651], ["Ga", 0.6667, 0.6667, 0.1651], ["Ga", 0.8333, 1.0, 0.1651], ["Ga", 0.6667, 0.1667, 0.1651], ["Ga", 0.8333, 0.5, 0.1651], ["Ga", 0.0, 0.8333, 0.1651], ["Ga", 1.0, 0.3333, 0.1651], ["N", 0.0, 0.5, 0.1787], ["N", 0.1667, 0.8333, 0.1787], ["N", 0.0, 0.0, 0.1787], ["N", 0.1667, 0.3333, 0.1787], ["N", 0.3333, 0.6667, 0.1787], ["N", 0.3333, 0.1667, 0.1787], ["N", 0.5, 0.5, 0.1787], ["N", 0.6667, 0.8333, 0.1787], ["N", 0.5, 0.0, 0.1787], ["N", 0.6667, 0.3333, 0.1787], ["N", 0.8333, 0.6667, 0.1787], ["N", 0.8333, 0.1667, 0.1787], ["Ga", 0.0, 0.5, 0.2202], ["Ga", 0.1667, 0.8333, 0.2202], ["Ga", 0.0, 0.0, 0.2202], ["Ga", 0.1667, 0.3333, 0.2202], ["Ga", 0.3333, 0.6667, 0.2202], ["Ga", 0.3333, 0.1667, 0.2202], ["Ga", 0.5, 0.5, 0.2202], ["Ga", 0.6667, 0.8333, 0.2202], ["Ga", 0.5, 0.0, 0.2202], ["Ga", 0.6667, 0.3333, 0.2202], ["Ga", 0.8333, 0.6667, 0.2202], ["Ga", 0.8333, 0.1667, 0.2202], ["N", 0.1667, 0.6667, 0.2337], ["N", 0.3333, 1.0, 0.2337], ["N", 0.1667, 0.1667, 0.2337], ["N", 0.3333, 0.5, 0.2337], ["N", 0.5, 0.8333, 0.2337], ["N", 0.5, 0.3333, 0.2337], ["N", 0.6667, 0.6667, 0.2337], ["N", 0.8333, 1.0, 0.2337], ["N", 0.6667, 0.1667, 0.2337], ["N", 0.8333, 0.5, 0.2337], ["N", 0.0, 0.8333, 0.2337], ["N", 1.0, 0.3333, 0.2337], ["H", 0.3333, 1.0, 0.2554], ["H", 0.1667, 0.1667, 0.2554], ["H", 0.3333, 0.5, 0.2554], ["H", 0.5, 0.8333, 0.2554], ["H", 0.6667, 0.6667, 0.2554], ["H", 0.6667, 0.1667, 0.2554], ["H", 0.8333, 0.5, 0.2554], ["H", 0.0, 0.8333, 0.2554], ["H", 1.0, 0.3333, 0.2554], ["O", 0.5182, 0.4882, 0.8447], ["Zr", 0.8491, 0.3624, 0.888], ["O", 0.8474, 0.1654, 0.9608], ["Zr", 0.8677, 0.086, 0.7174], ["O", 0.4964, 0.488, 0.9638], ["O", 0.1769, 0.4573, 0.6814], ["O", 0.2885, 0.7421, 0.8409], ["O", 0.077, 0.181, 0.6804], ["O", 0.2767, 0.631, 0.9628], ["O", 0.4178, 0.4058, 0.6834], ["Zr", 0.1546, 0.0683, 0.6578], ["O", 0.9759, 0.5084, 0.9652], ["O", 0.7756, 0.7087, 0.9002], ["O", 0.1248, 0.9287, 0.7865], ["O", 0.1363, 0.8651, 0.8577], ["O", 0.791, 0.933, 0.689], ["Zr", 0.6094, 0.447, 0.6582], ["O", 0.6741, 0.8144, 0.6332], ["O", 0.9752, 0.9734, 0.6327], ["O", 0.7733, 0.5382, 0.7841], ["O", 0.5526, 0.2072, 0.7486], ["Zr", 0.5039, 0.9918, 0.7434], ["Zr", 0.8435, 0.8333, 0.9348], ["O", 0.0729, 0.6725, 0.8022], ["Zr", 0.6755, 0.0632, 0.9331], ["O", 0.1744, 0.1855, 0.9132], ["Zr", 0.3666, 0.3748, 0.9351], ["Lu", 0.1408, 0.1103, 0.768], ["Zr", 0.2038, 0.0082, 0.9356], ["Lu", 0.486, 0.2345, 0.8736], ["O", 0.3247, 0.9974, 0.7343], ["O", 0.4004, 0.7898, 0.7487], ["Zr", 0.3444, 0.3828, 0.821], ["O", 0.7023, 0.6219, 0.6827], ["Lu", 0.2431, 0.8798, 0.8153], ["O", 0.3466, 0.2637, 0.7884], ["Lu", 0.5691, 0.5822, 0.8854], ["O", 0.3272, 0.0455, 0.8999], ["O", 0.2827, 0.0614, 0.6867], ["O", 0.0142, 0.0131, 0.958], ["O", 0.665, 0.8355, 0.956], ["O", 0.3597, 0.5164, 0.7356], ["Zr", 0.812, 0.8196, 0.6595], ["Zr", 0.57, 0.3782, 0.7737], ["O", 0.2617, 0.7288, 0.9119], ["O", 0.8387, 0.7063, 0.9626], ["O", 0.746, 0.0521, 0.8164], ["O", 0.9574, 0.3862, 0.8131], ["Lu", 0.0361, 0.6842, 0.6541], ["O", 0.5508, 0.4258, 0.733], ["O", 0.413, 0.5634, 0.9142], ["O", 0.2071, 0.7542, 0.686], ["O", 0.1794, 0.8575, 0.9607], ["O", 0.0054, 0.486, 0.6365], ["Zr", 0.7965, 0.9553, 0.7799], ["Lu", 0.4424, 0.7471, 0.935], ["O", 0.5981, 0.7966, 0.7973], ["Zr", 0.9599, 0.7323, 0.7768], ["O", 0.8384, 0.0236, 0.9146], ["O", 0.9567, 0.0368, 0.8566], ["O", 0.0366, 0.2615, 0.7349], ["Lu", 0.1405, 0.0593, 0.8726], ["Zr", 0.6606, 0.1658, 0.6632], ["O", 0.5428, 0.0171, 0.6962], ["O", 0.6343, 0.7626, 0.8556], ["O", 0.6939, 0.23, 0.9146], ["Zr", 0.5924, 0.0976, 0.8157], ["O", 0.5897, 0.2869, 0.684], ["Zr", 0.2084, 0.3487, 0.7142], ["O", 0.9461, 0.5732, 0.9088], ["Lu", 0.416, 0.8322, 0.6682], ["Lu", 0.8247, 0.4682, 0.8241], ["O", 0.4456, 0.9811, 0.7892], ["Zr", 0.6664, 0.6781, 0.8207], ["Zr", 0.0979, 0.5662, 0.9332], ["O", 0.3331, 0.1829, 0.9595], ["O", 0.0178, 0.8548, 0.6783], ["Zr", 0.9534, 0.7061, 0.8771], ["O", 0.6661, 0.3258, 0.6339], ["O", 0.8421, 0.2281, 0.6873], ["O", 0.5218, 0.5259, 0.7921], ["O", 0.4909, 0.3744, 0.9045], ["O", 0.2909, 0.5379, 0.7988], ["O", 0.0223, 0.37, 0.9147], ["O", 0.5223, 0.0052, 0.637], ["Zr", 0.3482, 0.5155, 0.6549], ["O", 0.2608, 0.2104, 0.7298], ["O", 0.5568, 0.9174, 0.9013], ["Zr", 0.5527, 0.5989, 0.7134], ["O", 0.3118, 0.2132, 0.8485], ["O", 0.4655, 0.6762, 0.6831], ["O", 0.3097, 0.175, 0.6322], ["O", 0.0104, 0.7434, 0.737], ["O", 0.6272, 0.7265, 0.7449], ["O", 0.3401, 0.6719, 0.6336], ["Zr", 0.1594, 0.8692, 0.7099], ["Zr", 0.4443, 0.6608, 0.7698], ["O", 0.9891, 0.1143, 0.7939], ["O", 0.8378, 0.8066, 0.7949], ["O", 0.1733, 0.3292, 0.9605], ["O", 0.0319, 0.8889, 0.9083], ["O", 0.5121, 0.9791, 0.9594], ["O", 0.8283, 0.644, 0.6353], ["O", 0.4682, 0.0466, 0.8489], ["O", 0.4976, 0.494, 0.6309], ["O", 0.8326, 0.2001, 0.8662], ["O", 0.1741, 0.3796, 0.8412], ["Lu", 0.754, 0.973, 0.8708], ["O", 0.1736, 0.8522, 0.6319], ["Zr", 0.0178, 0.199, 0.9337], ["Zr", 0.1479, 0.5466, 0.826], ["Zr", 0.0053, 0.3116, 0.6573], ["O", 0.6309, 0.2877, 0.8066], ["O", 0.8218, 0.6537, 0.8435], ["O", 0.8271, 0.1832, 0.6337], ["Zr", 0.4338, 0.2115, 0.7151], ["Lu", 0.3474, 0.8722, 0.8789], ["O", 0.7038, 0.3678, 0.8633], ["Lu", 0.9652, 0.2096, 0.8303], ["O", 0.9912, 0.5442, 0.8579], ["O", 0.1736, 0.3479, 0.6316], ["O", 0.7154, 0.0384, 0.7486], ["O", 0.9304, 0.9847, 0.7451]]}, "structure_after_r2scan": {"lattice_angstrom": [[9.567, 5.524, 0.0], [-9.567, 5.524, 0.0], [0.0, 0.0, 47.183]], "sites_fractional": [["Ga", 0.9995, 0.4964, 0.5959], ["Ga", 0.1709, 0.8343, 0.5941], ["Ga", 0.9948, 0.9961, 0.5937], ["Ga", 0.1652, 0.3289, 0.5937], ["Ga", 0.3317, 0.6672, 0.5935], ["Ga", 0.3306, 0.1656, 0.5946], ["Ga", 0.5, 0.4989, 0.5918], ["Ga", 0.6651, 0.8304, 0.5949], ["Ga", 0.5004, 0.9997, 0.5964], ["Ga", 0.6663, 0.3309, 0.5946], ["Ga", 0.832, 0.6631, 0.5957], ["Ga", 0.8289, 0.1641, 0.5949], ["N", 0.1635, 0.6625, 0.5808], ["N", 0.3367, 0.0017, 0.5813], ["N", 0.1625, 0.1627, 0.5804], ["N", 0.3313, 0.4982, 0.5807], ["N", 0.4998, 0.8339, 0.5814], ["N", 0.4996, 0.3308, 0.5808], ["N", 0.6683, 0.6653, 0.5805], ["N", 0.8299, 0.9992, 0.5809], ["N", 0.664, 0.1646, 0.5811], ["N", 0.8339, 0.4977, 0.5818], ["N", 0.9992, 0.8303, 0.5815], ["N", 0.9984, 0.3309, 0.5815], ["Ga", 0.1657, 0.6656, 0.5397], ["Ga", 0.3345, 0.0005, 0.54], ["Ga", 0.1661, 0.1661, 0.5394], ["Ga", 0.3327, 0.4998, 0.5393], ["Ga", 0.5005, 0.8343, 0.54], ["Ga", 0.5, 0.3324, 0.5395], ["Ga", 0.6679, 0.6672, 0.5395], ["Ga", 0.8328, 0.0002, 0.5398], ["Ga", 0.6659, 0.166, 0.5399], ["Ga", 0.8338, 0.5, 0.5402], ["Ga", 0.9998, 0.8326, 0.54], ["Ga", 0.9996, 0.3333, 0.54], ["N", 0.0, 0.5, 0.526], ["N", 0.1667, 0.8333, 0.526], ["N", 0.0, 0.0, 0.526], ["N", 0.1667, 0.3333, 0.526], ["N", 0.3333, 0.6667, 0.526], ["N", 0.3333, 0.1667, 0.526], ["N", 0.5, 0.5, 0.526], ["N", 0.6667, 0.8333, 0.526], ["N", 0.5, 0.0, 0.526], ["N", 0.6667, 0.3333, 0.526], ["N", 0.8333, 0.6667, 0.526], ["N", 0.8333, 0.1667, 0.526], ["Ga", 0.0, 0.5, 0.4846], ["Ga", 0.1667, 0.8333, 0.4846], ["Ga", 0.0, 0.0, 0.4846], ["Ga", 0.1667, 0.3333, 0.4846], ["Ga", 0.3333, 0.6667, 0.4846], ["Ga", 0.3333, 0.1667, 0.4846], ["Ga", 0.5, 0.5, 0.4846], ["Ga", 0.6667, 0.8333, 0.4846], ["Ga", 0.5, 0.0, 0.4846], ["Ga", 0.6667, 0.3333, 0.4846], ["Ga", 0.8333, 0.6667, 0.4846], ["Ga", 0.8333, 0.1667, 0.4846], ["N", 0.1667, 0.6667, 0.471], ["N", 0.3333, 1.0, 0.471], ["N", 0.1667, 0.1667, 0.471], ["N", 0.3333, 0.5, 0.471], ["N", 0.5, 0.8333, 0.471], ["N", 0.5, 0.3333, 0.471], ["N", 0.6667, 0.6667, 0.471], ["N", 0.8333, 1.0, 0.471], ["N", 0.6667, 0.1667, 0.471], ["N", 0.8333, 0.5, 0.471], ["N", 0.0, 0.8333, 0.471], ["N", 1.0, 0.3333, 0.471], ["Ga", 0.1667, 0.6667, 0.4295], ["Ga", 0.3333, 1.0, 0.4295], ["Ga", 0.1667, 0.1667, 0.4295], ["Ga", 0.3333, 0.5, 0.4295], ["Ga", 0.5, 0.8333, 0.4295], ["Ga", 0.5, 0.3333, 0.4295], ["Ga", 0.6667, 0.6667, 0.4295], ["Ga", 0.8333, 1.0, 0.4295], ["Ga", 0.6667, 0.1667, 0.4295], ["Ga", 0.8333, 0.5, 0.4295], ["Ga", 0.0, 0.8333, 0.4295], ["Ga", 1.0, 0.3333, 0.4295], ["N", 0.0, 0.5, 0.416], ["N", 0.1667, 0.8333, 0.416], ["N", 0.0, 0.0, 0.416], ["N", 0.1667, 0.3333, 0.416], ["N", 0.3333, 0.6667, 0.416], ["N", 0.3333, 0.1667, 0.416], ["N", 0.5, 0.5, 0.416], ["N", 0.6667, 0.8333, 0.416], ["N", 0.5, 0.0, 0.416], ["N", 0.6667, 0.3333, 0.416], ["N", 0.8333, 0.6667, 0.416], ["N", 0.8333, 0.1667, 0.416], ["Ga", 0.0, 0.5, 0.3745], ["Ga", 0.1667, 0.8333, 0.3745], ["Ga", 0.0, 0.0, 0.3745], ["Ga", 0.1667, 0.3333, 0.3745], ["Ga", 0.3333, 0.6667, 0.3745], ["Ga", 0.3333, 0.1667, 0.3745], ["Ga", 0.5, 0.5, 0.3745], ["Ga", 0.6667, 0.8333, 0.3745], ["Ga", 0.5, 0.0, 0.3745], ["Ga", 0.6667, 0.3333, 0.3745], ["Ga", 0.8333, 0.6667, 0.3745], ["Ga", 0.8333, 0.1667, 0.3745], ["N", 0.1667, 0.6667, 0.3609], ["N", 0.3333, 1.0, 0.3609], ["N", 0.1667, 0.1667, 0.3609], ["N", 0.3333, 0.5, 0.3609], ["N", 0.5, 0.8333, 0.3609], ["N", 0.5, 0.3333, 0.3609], ["N", 0.6667, 0.6667, 0.3609], ["N", 0.8333, 1.0, 0.3609], ["N", 0.6667, 0.1667, 0.3609], ["N", 0.8333, 0.5, 0.3609], ["N", 0.0, 0.8333, 0.3609], ["N", 1.0, 0.3333, 0.3609], ["H", 0.3333, 1.0, 0.3393], ["H", 0.1667, 0.1667, 0.3393], ["H", 0.3333, 0.5, 0.3393], ["H", 0.5, 0.8333, 0.3393], ["H", 0.6667, 0.6667, 0.3393], ["H", 0.6667, 0.1667, 0.3393], ["H", 0.8333, 0.5, 0.3393], ["H", 0.0, 0.8333, 0.3393], ["H", 1.0, 0.3333, 0.3393], ["Ga", 0.0003, 0.5034, 0.0023], ["Ga", 0.1682, 0.8362, 0.9991], ["Ga", 0.004, 0.0028, 0.9985], ["Ga", 0.1708, 0.3373, 0.9999], ["Ga", 0.3249, 0.6622, 0.0006], ["Ga", 0.3357, 0.1708, 0.9989], ["Ga", 0.5028, 0.5049, 0.0015], ["Ga", 0.667, 0.8334, 0.9968], ["Ga", 0.4987, 0.9966, 0.9984], ["Ga", 0.6683, 0.3359, 0.0068], ["Ga", 0.8356, 0.6727, 0.9998], ["Ga", 0.84, 0.1704, 0.0001], ["N", 0.1656, 0.6716, 0.0149], ["N", 0.338, 0.0047, 0.0127], ["N", 0.1687, 0.1688, 0.0132], ["N", 0.3338, 0.5011, 0.0145], ["N", 0.4994, 0.8307, 0.0123], ["N", 0.5006, 0.3344, 0.0142], ["N", 0.6687, 0.6719, 0.0137], ["N", 0.8341, 0.9995, 0.0123], ["N", 0.6686, 0.1668, 0.0126], ["N", 0.8317, 0.5046, 0.0146], ["N", 0.0039, 0.8383, 0.0136], ["N", 0.0033, 0.336, 0.014], ["Ga", 0.1673, 0.6685, 0.0554], ["Ga", 0.3338, 0.0004, 0.0542], ["Ga", 0.1664, 0.1665, 0.0545], ["Ga", 0.3327, 0.5001, 0.0552], ["Ga", 0.5004, 0.8324, 0.054], ["Ga", 0.498, 0.333, 0.0558], ["Ga", 0.6673, 0.6685, 0.0547], ["Ga", 0.8334, 0.9985, 0.0541], ["Ga", 0.6666, 0.1646, 0.0552], ["Ga", 0.8345, 0.5027, 0.056], ["Ga", 0.0012, 0.8347, 0.0546], ["Ga", 0.001, 0.3334, 0.0551], ["N", 0.0, 0.5, 0.0686], ["N", 0.1667, 0.8333, 0.0686], ["N", 0.0, 0.0, 0.0686], ["N", 0.1667, 0.3333, 0.0686], ["N", 0.3333, 0.6667, 0.0686], ["N", 0.3333, 0.1667, 0.0686], ["N", 0.5, 0.5, 0.0686], ["N", 0.6667, 0.8333, 0.0686], ["N", 0.5, 0.0, 0.0686], ["N", 0.6667, 0.3333, 0.0686], ["N", 0.8333, 0.6667, 0.0686], ["N", 0.8333, 0.1667, 0.0686], ["Ga", 0.0, 0.5, 0.1101], ["Ga", 0.1667, 0.8333, 0.1101], ["Ga", 0.0, 0.0, 0.1101], ["Ga", 0.1667, 0.3333, 0.1101], ["Ga", 0.3333, 0.6667, 0.1101], ["Ga", 0.3333, 0.1667, 0.1101], ["Ga", 0.5, 0.5, 0.1101], ["Ga", 0.6667, 0.8333, 0.1101], ["Ga", 0.5, 0.0, 0.1101], ["Ga", 0.6667, 0.3333, 0.1101], ["Ga", 0.8333, 0.6667, 0.1101], ["Ga", 0.8333, 0.1667, 0.1101], ["N", 0.1667, 0.6667, 0.1237], ["N", 0.3333, 1.0, 0.1237], ["N", 0.1667, 0.1667, 0.1237], ["N", 0.3333, 0.5, 0.1237], ["N", 0.5, 0.8333, 0.1237], ["N", 0.5, 0.3333, 0.1237], ["N", 0.6667, 0.6667, 0.1237], ["N", 0.8333, 1.0, 0.1237], ["N", 0.6667, 0.1667, 0.1237], ["N", 0.8333, 0.5, 0.1237], ["N", 0.0, 0.8333, 0.1237], ["N", 1.0, 0.3333, 0.1237], ["Ga", 0.1667, 0.6667, 0.1651], ["Ga", 0.3333, 1.0, 0.1651], ["Ga", 0.1667, 0.1667, 0.1651], ["Ga", 0.3333, 0.5, 0.1651], ["Ga", 0.5, 0.8333, 0.1651], ["Ga", 0.5, 0.3333, 0.1651], ["Ga", 0.6667, 0.6667, 0.1651], ["Ga", 0.8333, 1.0, 0.1651], ["Ga", 0.6667, 0.1667, 0.1651], ["Ga", 0.8333, 0.5, 0.1651], ["Ga", 0.0, 0.8333, 0.1651], ["Ga", 1.0, 0.3333, 0.1651], ["N", 0.0, 0.5, 0.1787], ["N", 0.1667, 0.8333, 0.1787], ["N", 0.0, 0.0, 0.1787], ["N", 0.1667, 0.3333, 0.1787], ["N", 0.3333, 0.6667, 0.1787], ["N", 0.3333, 0.1667, 0.1787], ["N", 0.5, 0.5, 0.1787], ["N", 0.6667, 0.8333, 0.1787], ["N", 0.5, 0.0, 0.1787], ["N", 0.6667, 0.3333, 0.1787], ["N", 0.8333, 0.6667, 0.1787], ["N", 0.8333, 0.1667, 0.1787], ["Ga", 0.0, 0.5, 0.2202], ["Ga", 0.1667, 0.8333, 0.2202], ["Ga", 0.0, 0.0, 0.2202], ["Ga", 0.1667, 0.3333, 0.2202], ["Ga", 0.3333, 0.6667, 0.2202], ["Ga", 0.3333, 0.1667, 0.2202], ["Ga", 0.5, 0.5, 0.2202], ["Ga", 0.6667, 0.8333, 0.2202], ["Ga", 0.5, 0.0, 0.2202], ["Ga", 0.6667, 0.3333, 0.2202], ["Ga", 0.8333, 0.6667, 0.2202], ["Ga", 0.8333, 0.1667, 0.2202], ["N", 0.1667, 0.6667, 0.2337], ["N", 0.3333, 1.0, 0.2337], ["N", 0.1667, 0.1667, 0.2337], ["N", 0.3333, 0.5, 0.2337], ["N", 0.5, 0.8333, 0.2337], ["N", 0.5, 0.3333, 0.2337], ["N", 0.6667, 0.6667, 0.2337], ["N", 0.8333, 1.0, 0.2337], ["N", 0.6667, 0.1667, 0.2337], ["N", 0.8333, 0.5, 0.2337], ["N", 0.0, 0.8333, 0.2337], ["N", 1.0, 0.3333, 0.2337], ["H", 0.3333, 1.0, 0.2554], ["H", 0.1667, 0.1667, 0.2554], ["H", 0.3333, 0.5, 0.2554], ["H", 0.5, 0.8333, 0.2554], ["H", 0.6667, 0.6667, 0.2554], ["H", 0.6667, 0.1667, 0.2554], ["H", 0.8333, 0.5, 0.2554], ["H", 0.0, 0.8333, 0.2554], ["H", 1.0, 0.3333, 0.2554], ["O", 0.5259, 0.495, 0.8445], ["Zr", 0.8532, 0.3711, 0.8888], ["O", 0.853, 0.1704, 0.9611], ["Zr", 0.8685, 0.0989, 0.7171], ["O", 0.498, 0.4947, 0.9637], ["O", 0.1712, 0.4662, 0.681], ["O", 0.2953, 0.751, 0.842], ["O", 0.0602, 0.192, 0.6841], ["O", 0.2832, 0.6378, 0.9627], ["O", 0.4135, 0.4098, 0.6838], ["Zr", 0.149, 0.0979, 0.6587], ["O", 0.9798, 0.5083, 0.9651], ["O", 0.783, 0.7158, 0.9005], ["O", 0.1314, 0.9383, 0.7883], ["O", 0.1447, 0.876, 0.8583], ["O", 0.7911, 0.9407, 0.6892], ["Zr", 0.6057, 0.4502, 0.6588], ["O", 0.6773, 0.8186, 0.6329], ["O", 0.9787, 0.9841, 0.6329], ["O", 0.7766, 0.5532, 0.7854], ["O", 0.5504, 0.2206, 0.7484], ["Zr", 0.5022, 0.005, 0.7426], ["Zr", 0.8492, 0.8399, 0.935], ["O", 0.0805, 0.682, 0.8025], ["Zr", 0.6803, 0.0698, 0.9336], ["O", 0.18, 0.1934, 0.9134], ["Zr", 0.3712, 0.381, 0.9345], ["Lu", 0.1489, 0.1184, 0.7696], ["Zr", 0.21, 0.0145, 0.9355], ["Lu", 0.4889, 0.2446, 0.8723], ["O", 0.3217, 0.015, 0.7344], ["O", 0.3999, 0.8055, 0.7503], ["Zr", 0.3499, 0.3966, 0.8212], ["O", 0.6967, 0.6273, 0.6827], ["Lu", 0.252, 0.8899, 0.8161], ["O", 0.3532, 0.2767, 0.7888], ["Lu", 0.5779, 0.5896, 0.885], ["O", 0.3345, 0.0563, 0.9002], ["O", 0.2683, 0.0811, 0.688], ["O", 0.0186, 0.018, 0.9583], ["O", 0.6688, 0.8403, 0.9563], ["O", 0.3571, 0.5337, 0.7361], ["Zr", 0.8118, 0.8255, 0.6602], ["Zr", 0.5734, 0.3908, 0.7741], ["O", 0.2689, 0.737, 0.9121], ["O", 0.8425, 0.7112, 0.9625], ["O", 0.7538, 0.0662, 0.8159], ["O", 0.9614, 0.396, 0.8139], ["Lu", 0.0325, 0.6864, 0.6553], ["O", 0.5475, 0.4391, 0.7336], ["O", 0.4202, 0.5702, 0.9136], ["O", 0.1993, 0.7619, 0.6879], ["O", 0.1827, 0.8619, 0.9606], ["O", 0.0023, 0.4893, 0.6364], ["Zr", 0.8029, 0.9732, 0.78], ["Lu", 0.4487, 0.7515, 0.9347], ["O", 0.6062, 0.8105, 0.7974], ["Zr", 0.9664, 0.7443, 0.7781], ["O", 0.8427, 0.0289, 0.9152], ["O", 0.9613, 0.0468, 0.8572], ["O", 0.02, 0.2885, 0.735], ["Lu", 0.1446, 0.068, 0.8728], ["Zr", 0.6487, 0.1652, 0.6636], ["O", 0.5309, 0.0154, 0.6951], ["O", 0.6429, 0.771, 0.8554], ["O", 0.7047, 0.2406, 0.9165], ["Zr", 0.5985, 0.1098, 0.8154], ["O", 0.5784, 0.2879, 0.6843], ["Zr", 0.1947, 0.3672, 0.7166], ["O", 0.9516, 0.5812, 0.9094], ["Lu", 0.3967, 0.8308, 0.6659], ["Lu", 0.8292, 0.4783, 0.8246], ["O", 0.4504, 0.9964, 0.7893], ["Zr", 0.6749, 0.6901, 0.8199], ["Zr", 0.103, 0.5749, 0.9332], ["O", 0.3374, 0.1882, 0.9597], ["O", 0.0183, 0.8675, 0.6768], ["Zr", 0.9612, 0.7153, 0.8772], ["O", 0.6611, 0.3287, 0.6342], ["O", 0.8312, 0.2369, 0.6869], ["O", 0.526, 0.5397, 0.7921], ["O", 0.4964, 0.381, 0.9044], ["O", 0.2975, 0.5512, 0.7995], ["O", 0.0294, 0.3784, 0.9147], ["O", 0.5175, 0.0067, 0.6362], ["Zr", 0.343, 0.5149, 0.6556], ["O", 0.2542, 0.233, 0.7315], ["O", 0.563, 0.9258, 0.9016], ["Zr", 0.5475, 0.6097, 0.7134], ["O", 0.3134, 0.2233, 0.8483], ["O", 0.4571, 0.6802, 0.6823], ["O", 0.3053, 0.1697, 0.6325], ["O", 0.0115, 0.7633, 0.7379], ["O", 0.6258, 0.739, 0.7441], ["O", 0.3388, 0.6662, 0.6326], ["Zr", 0.1548, 0.8854, 0.7098], ["Zr", 0.4488, 0.6771, 0.7703], ["O", 0.999, 0.129, 0.7944], ["O", 0.8453, 0.8233, 0.7943], ["O", 0.1766, 0.3336, 0.9606], ["O", 0.038, 0.8979, 0.9087], ["O", 0.5173, 0.9853, 0.9598], ["O", 0.8299, 0.6498, 0.6356], ["O", 0.474, 0.0561, 0.8488], ["O", 0.4929, 0.4933, 0.6312], ["O", 0.8347, 0.2073, 0.8669], ["O", 0.1799, 0.3916, 0.842], ["Lu", 0.7578, 0.9811, 0.8714], ["O", 0.1914, 0.8273, 0.632], ["Zr", 0.0222, 0.2069, 0.9335], ["Zr", 0.1528, 0.557, 0.8267], ["Zr", 0.9943, 0.3172, 0.658], ["O", 0.6348, 0.2997, 0.8069], ["O", 0.8318, 0.6678, 0.8433], ["O", 0.8231, 0.1845, 0.6338], ["Zr", 0.4252, 0.229, 0.7159], ["Lu", 0.3549, 0.8831, 0.8794], ["O", 0.7095, 0.3789, 0.8642], ["Lu", 0.9716, 0.2208, 0.8311], ["O", 0.9964, 0.555, 0.8586], ["O", 0.1631, 0.3288, 0.6337], ["O", 0.7134, 0.0484, 0.7484], ["O", 0.939, 0.0085, 0.745]]}, "definitions": "The barrier for holes is the channel's valence edge less the insulator's, and that for electrons is the insulator's conduction edge less the channel's. By our own rule, the glass's valence edge passes over one filled level for every 20 anions, which in oxides usually puts it 0.2 to 0.7 eV under the highest, and with nitrogen can put it further. Its conduction edge passes over up to as many empty levels that are spread over fewer than ten atoms.", "run_times": ["r²SCAN and HSE06 on the channel's crystal (4 atoms): 11 s on 16 vCPUs (Intel Xeon).", "melt, quench and vibrations of the glass with PET-MAD, 6 runs (97 atoms): 1,936 to 2,027 s each on 4 vCPUs (AMD EPYC).", "r²SCAN relaxation of the glass in the DFT code, 6 runs (97 atoms): 131 to 505 s each on 16 vCPUs (AMD EPYC, Intel Xeon).", "levels of the glass in the DFT code, once with HSE06 and twice with dielectric-dependent PBE0, 6 runs (97 atoms): 249 to 552 s each on 16 vCPUs (AMD EPYC, Intel Xeon).", "melt and quench of the insulator on the channel with PET-MAD, 10 runs (291 atoms): 719 to 1,577 s each on 16 vCPUs (AMD EPYC, Intel Xeon).", "r²SCAN relaxation of the stack in the DFT code, 10 runs (381 atoms): 461 to 874 s each on 16 vCPUs (AMD EPYC, Intel Xeon)."]}